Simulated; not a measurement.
{"formula": "La5Ge4", "space_group": "Pnma", "property": "electric field gradients and quadrupole couplings", "method": {"name": "r²SCAN", "program": "our DFT code", "known_error": "In our tests on 74 crystals, none a known magnet or with a U, 83 quadrupole couplings lay typically 10% from the measured ones, but small ones can be far off, and in four salts with nearly degenerate d orbitals Fe's Mössbauer splittings were mostly 1.6 to 3 times too large."}, "notes": ["The gradients are for atoms at rest. Vzz is the tensor's principal value of largest size. A coupling is the size of eQVzz/h, for the isotope's tabulated quadrupole moment Q (Stone, IAEA, INDC(NDS)-0833, 2021). A site's number counts its element's sites in the structure's order.", "The gradients are those of the magnetic state, whose order, uneven filling of the orbitals or slight distortion can give a site a gradient or an asymmetry that the structure's symmetry forbids. Where it makes a site's atoms differ, the largest is given. An NQR line leaves out the hyperfine field of that order, which would split it.", "The remaining notes are on the crystal's structure and ground state.", "r²SCAN can give a metal moments that are too large, or that the real one lacks, and can choose the wrong order."], "caution": "Some of these results are doubtful; see the notes after them.", "values": {"sites": {"La1": {"Vzz_1e21_V_per_m2": -4.59, "asymmetry": 0.65, "Vzz_axis": "along b (towards a neighbouring Ge)", "isotope": "139La", "quadrupole_coupling_size_MHz": 22.9, "highest_NQR_line_MHz": 4.68}, "La2": {"Vzz_1e21_V_per_m2": 8.7, "asymmetry": 0.37, "Vzz_axis": "at 79° to its shortest bond (to Ge)", "isotope": "139La", "quadrupole_coupling_size_MHz": 43.3, "highest_NQR_line_MHz": 9.16}, "La3": {"Vzz_1e21_V_per_m2": 8.39, "asymmetry": 0.69, "Vzz_axis": "at 61° to its shortest bond (to Ge)", "isotope": "139La", "quadrupole_coupling_size_MHz": 41.8, "highest_NQR_line_MHz": 8.5}, "Ge1": {"Vzz_1e21_V_per_m2": 11.8, "asymmetry": 0.11, "isotope": "73Ge", "quadrupole_coupling_size_MHz": 55.9, "highest_NQR_line_MHz": 9.3}, "Ge2": {"Vzz_1e21_V_per_m2": 11.3, "asymmetry": 0.04, "isotope": "73Ge", "quadrupole_coupling_size_MHz": 53.7, "highest_NQR_line_MHz": 8.94}, "Ge3": {"Vzz_1e21_V_per_m2": 4.23, "asymmetry": 0.93, "isotope": "73Ge", "quadrupole_coupling_size_MHz": 20.1, "highest_NQR_line_MHz": 3.1}}}, "structure": {"cell": {"a": 8.146, "b": 15.552, "c": 8.233}, "sites": [["La", "4c", 0.2247, 0.25, 0.0023], ["La", "8d", 0.0385, 0.1043, 0.6767], ["La", "8d", 0.1075, 0.612, 0.839], ["Ge", "4c", 0.1025, 0.25, 0.3925], ["Ge", "4c", 0.3325, 0.25, 0.6263], ["Ge", "8d", 0.2316, 0.0468, 0.0247]], "relaxed_in": "r²SCAN", "starting_structure": "a measured one from the Crystallography Open Database"}, "ground_state": {"method": "r²SCAN", "program": "our DFT code", "energy_above_hull_meV_per_atom": 13, "magnetic_order": "ferromagnetic", "kind_of_order_is_decided_in_this_method": false}, "notes_on_the_results": {"notes": ["At Ge1, Ge2 and Ge3, a coarser mesh of k-points may change the gradient by up to a quarter, or by 0.04 × 10²¹ V/m² where it is small.", "Where the asymmetry is near 1, Vzz's sign and axis say little.", "The remaining notes are on the crystal's structure and ground state.", "An estimate puts this formula's other structure higher. It rests on a stored DFT result in VASP's r²SCAN, shifted by a fit to the scale of our DFT code's r²SCAN. Only the shift depends on a structure that a learned potential relaxed.", "The magnetic order is undecided, since a rougher run with opposed spins, which are slight within the atomic spheres, ended near or below parallel spins and wasn't followed up."]}, "run_times": {"this_property": ["Our DFT code, r²SCAN single point with electric field gradients, 2 runs (36 atoms, spin-polarised): 3.2 min (75 k-points) and 4.1 min (100 k-points) on 16 vCPUs (AMD EPYC)."]}}